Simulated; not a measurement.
{"formula": "Sc2AuGa", "space_group": "P4/mmm", "property": "Bader charges", "method": {"name": "r²SCAN, with Bader's analysis of the density", "program": "our DFT code", "known_error": "In our tests on over 100 crystals, our DFT code's and VASP's mean charges of an element differed by 0.01 e in the median, and by about 0.3 e at most, in perchlorates, where our DFT code's match a calculation with all the electrons."}, "notes": ["A Bader charge is not an oxidation state: in a salt it's usually smaller, and in an alloy it also counts how the atoms share the space.", "Our own script averages the atoms' charges, and gives any maximum of the density on a bond between two like atoms of a non-metal or metalloid to those atoms.", "Electrons between the atoms, as in an electride, count as an atom's unless the density has a maximum there.", "The values leave out spin–orbit coupling."], "structure": {"cell": {"a": 3.329, "c": 6.907}, "sites": [["Sc", "2g", 0, 0, 0.2499], ["Au", "1c", 0.5, 0.5, 0], ["Ga", "1d", 0.5, 0.5, 0.5]], "relaxed_in": "r²SCAN", "starting_structure": "a calculated one from the Alexandria database"}, "values": {"mean_charges_e": {"Sc": 1.54, "Au": -1.66, "Ga": -1.41}, "mean_basin_volumes_Å3": {"Sc": 11.6, "Au": 27.6, "Ga": 25.8}}, "ground_state": {"method": "r²SCAN", "program": "our DFT code", "energy_above_hull_meV_per_atom": 23, "magnetic_order": "none"}, "run_times": {"this_property": ["Our DFT code, r²SCAN single point with Bader charges (4 atoms, 2,700 k-points): 17 s on 4 vCPUs (AMD EPYC)."]}}